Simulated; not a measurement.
{"formula": "Cs2KBP2", "space_group": "C2/m", "property": "band gap", "method": {"name": "HSE06, without phonons or spin–orbit coupling, but for the values that name the coupling", "program": "dft", "known_error": "In our tests on 150 semiconductors to which it gave 1 to 4 eV, HSE06 missed the measured gap by 0.3 eV on average, and was up to about 1 eV too narrow in ionic ones."}, "structure": {"cell": {"a": 13.274, "b": 5.456, "c": 13.108, "beta": 119.03}, "sites": [["Cs", "4i", 0.3213, 0, 0.4083], ["Cs", "4i", 0.4846, 0, 0.8202], ["K", "4i", 0.2032, 0, 0.8643], ["B", "2a", 0, 0, 0], ["B", "2c", 0, 0, 0.5], ["P", "4i", 0.0288, 0, 0.3812], ["P", "4i", 0.1523, 0, 0.085]], "relaxed_in": "r²SCAN+rVV10", "starting_structure": "a calculated one from the Alexandria database"}, "values": {"band_gap_eV": 2.58, "gap_type": "direct", "valence_top_at": "Γ", "conduction_bottom_at": "Γ", "least_direct_gap_eV": 2.58, "band_gap_with_spin_orbit_eV": 2.58}, "ground_state": {"method": "r²SCAN+rVV10", "program": "dft", "energy_above_hull_meV_per_atom": 14, "band_gap_eV": 2.15, "magnetic_order": "none"}, "notes_on_the_results": {"notes": ["Spin–orbit coupling doesn't change the gap in r²SCAN on this structure, and so is taken not to change HSE06's."]}, "run_times": {"this_property": ["HSE06 single point with band energies (12 atoms, 25 k-points, bands at 8 k-points): 18 s on 16 vCPUs (AMD EPYC).", "r²SCAN single point (12 atoms, 25 k-points): 9 s on 4 vCPUs (Intel Xeon).", "r²SCAN single point (12 atoms, 120 k-points): 7 s on 16 vCPUs (AMD EPYC).", "r²SCAN single point with band energies (12 atoms, 25 k-points, bands at 61 k-points): 9 s on 16 vCPUs (AMD EPYC).", "r²SCAN single point with band energies (12 atoms, 25 k-points, bands at 5 k-points): 12 s on 4 vCPUs (Intel Xeon).", "r²SCAN+SOC single point with band energies (12 atoms, 25 k-points, with a search for the band edges over many further k-points): 10 s on 16 vCPUs (AMD EPYC).", "Together these used 13 vCPU-minutes.", "Of these, the runs added for a study of the band edges with spin–orbit coupling (methods run: r²SCAN, r²SCAN+SOC) used 8.3 vCPU-minutes.", "A calculation may also rest on runs that weren't added for it."]}}